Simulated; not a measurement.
{"material": "amorphous Ti₇₅Ta₂₅ oxide", "family": "optical oxide films and glasses", "design": {"base": "Ti", "second": "Ta", "second_percent": 25, "third": null, "third_percent": 0, "fourth": null, "fourth_percent": 0}, "nominal_atomic_percent": {"O": 68.0, "Ta": 8.0, "Ti": 24.0}, "method": "One cell of this glass, which learned potentials quenched from the melt and DFT then relaxed. One cell's values scatter about the glass's. Springs kept the hot anions from pairing. So fast a quench leaves more disorder than a real glass has, and the composition may really crystallise or unmix. VASP then calculated the cells in r²SCAN+rVV10 at one k-point, without spin. A learned potential proposes how the ions follow a strain or a field, and directions in which it slides are pinned. That can leave one cell's modulus a fifth too high. The moduli are Voigt's averages, an upper bound. Neighbours are counted within 1.32 times the cation's usual distance to its three nearest anions, and their means are over the cations. The mean bond length averages each kind of bond's median. The formation energy is from the elements' crystals and molecules, with no correction. The electrons' responses are plain r²SCAN's. The spectrum is of independent electrons on a finer mesh, with the empty bands raised by HSE06's shift. Tauc's line is fitted where α is 30,000 to 200,000 per cm, and no gap is given where it ends well below the cells' lowest transitions. The index is at 633 nm, from ε∞ in a finite field, with that spectrum's dispersion.", "check_against_measurements": {"summary": "Against measurements on dense films and bulk glasses of oxides and oxynitrides, this method's mean error, and its root-mean-square error in a change, were: density 1% low and 5% (45 cases); Young's modulus 18% low and 21% (29 cases); index 1% high and 3% (34 cases); dielectric constant κ 3% low and 37% (76 cases); Tauc gap 13% low and 23% (31 cases, and 1 with no value). Over amorphous materials of all sorts, they were 1% high and 2% for 50 bond lengths, and 1% high and 13% for 53 coordination numbers. No formation energy or thermal conductivity was compared.", "properties": {"density": {"bar": "met", "least_change_taken_as_resolved": "12%"}, "Young's modulus": {"bar": "missed, with an error in a change of 21% (23% among films), against a bar of 11% and 64% for predicting no change", "least_change_taken_as_resolved": "26%"}, "refractive index": {"bar": "missed, with an error in a change of 4.1% among films, against a bar of 3.5% and 19% for predicting no change", "least_change_taken_as_resolved": "7%"}, "dielectric constant κ": {"bar": "missed, with an error in a change of 37% (45% among films), against a bar of 15% and 90% for predicting no change", "least_change_taken_as_resolved": "57%"}, "Tauc gap": {"bar": "missed, with an error in a change of 23%, against a bar of 9% and 39% for predicting no change", "least_change_taken_as_resolved": "26%"}, "mean bond length": {"bar": "missed, with an error in a change of 2.7% among films, against a bar of 2% and 22% for predicting no change", "least_change_taken_as_resolved": "4%"}, "mean coordination number": {"bar": "missed, with an error in a change of 13% (15% among films), against a bar of 10% and 69% for predicting no change", "least_change_taken_as_resolved": "17%"}}}, "atoms_in_the_cell": {"O": 68, "Ta": 8, "Ti": 24}, "density_g_per_cm3": 4.881, "youngs_modulus_gpa": 111.289, "mean_coordination": 5.469, "mean_bond_length_angstrom": 1.928, "formation_energy_ev_per_atom": -3.216, "static_dielectric_constant": 23.433, "refractive_index": 2.285, "tauc_gap_ev": 4.175, "bulk_modulus_gpa": 92.203, "shear_modulus_gpa": 42.842, "electronic_dielectric_constant": 4.937, "hse06_gap_between_levels_at_gamma_ev": 4.091, "failures": [], "structure_from_the_learned_potential": {"cubic_cell_side_angstrom": 10.797, "positions_angstrom": {"O": [[9.456, 7.617, 10.69], [4.131, 10.078, 10.718], [4.838, 1.694, 2.745], [9.467, 4.675, 0.951], [3.596, 2.334, 5.531], [8.632, 6.724, 3.088], [3.753, 5.617, 7.212], [5.127, 3.649, 8.602], [5.509, 6.967, 5.295], [8.753, 1.03, 10.323], [7.244, 1.038, 3.771], [2.136, 5.659, 1.964], [3.617, 0.629, 7.854], [1.618, 4.364, 5.564], [0.829, 8.912, 3.738], [4.957, 7.517, 0.673], [0.881, 6.384, 10.39], [7.499, 6.482, 0.556], [3.343, 6.464, 9.6], [3.611, 5.064, 4.297], [4.094, 2.044, 10.418], [6.319, 3.703, 3.894], [10.787, 7.322, 2.066], [2.303, 0.411, 2.008], [1.874, 3.824, 9.78], [0.157, 9.751, 0.448], [6.722, 3.905, 1.176], [7.334, 4.707, 7.091], [9.901, 1.311, 5.173], [4.058, 10.67, 4.636], [6.098, 9.118, 3.801], [1.682, 0.705, 4.665], [8.957, 5.881, 8.827], [2.479, 3.017, 3.068], [0.165, 1.584, 8.027], [9.847, 7.29, 5.838], [2.294, 8.194, 0.911], [3.405, 7.983, 3.532], [5.736, 6.065, 2.694], [6.38, 1.57, 0.634], [4.83, 8.452, 8.641], [8.46, 2.451, 7.131], [6.146, 0.256, 9.039], [6.258, 6.124, 9.198], [3.337, 8.341, 6.344], [8.353, 10.366, 7.44], [10.328, 8.578, 8.598], [0.043, 3.746, 3.304], [10.716, 2.184, 0.572], [1.312, 6.651, 7.354], [9.077, 9.346, 4.11], [7.454, 3.397, 9.666], [8.586, 3.475, 4.733], [0.756, 6.289, 4.243], [7.657, 7.954, 7.654], [8.513, 2.395, 2.129], [4.479, 4.647, 0.327], [2.148, 8.602, 9.132], [10.489, 0.691, 2.814], [10.596, 10.023, 6.291], [6.136, 1.745, 6.305], [5.374, 4.291, 5.972], [9.896, 3.446, 9.499], [10.157, 4.56, 6.859], [1.678, 0.879, 10.178], [7.309, 9.017, 9.891], [7.573, 10.042, 1.575], [5.586, 9.838, 6.396]], "Ta": [[8.736, 3.055, 0.304], [4.566, 8.577, 4.86], [6.388, 9.382, 8.099], [3.099, 1.294, 3.424], [7.281, 0.035, 10.667], [4.562, 0.826, 6.265], [10.027, 7.667, 3.912], [5.575, 3.208, 10.438]], "Ti": [[1.63, 4.577, 3.491], [9.622, 2.459, 3.671], [9.44, 8.806, 7.127], [0.618, 0.505, 1.173], [2.322, 5.38, 10.659], [0.382, 5.803, 6.12], [6.519, 2.398, 2.648], [9.609, 0.994, 7.0], [5.562, 5.178, 7.813], [3.41, 4.216, 5.938], [0.693, 2.44, 9.621], [0.468, 8.231, 10.197], [3.416, 0.577, 9.712], [8.897, 4.212, 8.091], [7.913, 7.118, 9.532], [9.251, 6.427, 1.307], [5.787, 5.938, 0.932], [2.89, 7.398, 7.836], [7.162, 3.262, 5.858], [7.505, 10.097, 3.369], [0.211, 10.585, 4.493], [1.896, 7.549, 2.498], [5.413, 5.4, 4.297], [3.784, 8.32, 10.406]]}}, "structure_relaxed_by_dft": {"cubic_cell_side_angstrom": 10.782, "positions_angstrom": {"O": [[9.44, 7.616, 10.71], [4.138, 10.063, 10.681], [4.834, 1.682, 2.699], [9.447, 4.651, 0.949], [3.617, 2.345, 5.472], [8.619, 6.697, 3.097], [3.767, 5.639, 7.195], [5.087, 3.657, 8.571], [5.501, 6.965, 5.282], [8.773, 1.018, 10.263], [7.222, 1.025, 3.769], [2.14, 5.664, 1.967], [3.595, 0.668, 7.846], [1.632, 4.353, 5.56], [0.809, 8.913, 3.717], [4.96, 7.54, 0.669], [0.874, 6.362, 10.391], [7.502, 6.504, 0.581], [3.335, 6.458, 9.597], [3.599, 5.059, 4.291], [4.114, 2.031, 10.436], [6.291, 3.698, 3.882], [10.767, 7.31, 2.066], [2.304, 0.385, 1.992], [1.879, 3.816, 9.778], [0.146, 9.747, 0.442], [6.715, 3.923, 1.147], [7.326, 4.708, 7.099], [9.859, 1.296, 5.174], [4.046, 10.656, 4.606], [6.1, 9.11, 3.782], [1.676, 0.728, 4.659], [8.959, 5.853, 8.844], [2.478, 3.015, 3.017], [0.153, 1.569, 8.03], [9.844, 7.265, 5.84], [2.27, 8.193, 0.903], [3.395, 7.984, 3.514], [5.687, 6.046, 2.661], [6.446, 1.606, 0.619], [4.809, 8.418, 8.614], [8.447, 2.443, 7.133], [6.131, 0.242, 9.024], [6.252, 6.087, 9.259], [3.319, 8.349, 6.323], [8.322, 10.328, 7.414], [10.28, 8.515, 8.595], [0.052, 3.757, 3.321], [10.697, 2.183, 0.585], [1.317, 6.618, 7.358], [9.057, 9.338, 4.14], [7.442, 3.392, 9.627], [8.562, 3.46, 4.729], [0.773, 6.298, 4.24], [7.633, 7.909, 7.646], [8.496, 2.415, 2.148], [4.458, 4.652, 0.323], [2.124, 8.588, 9.118], [10.459, 0.702, 2.817], [10.582, 9.997, 6.297], [6.116, 1.756, 6.302], [5.375, 4.311, 5.966], [9.883, 3.444, 9.498], [10.138, 4.544, 6.839], [1.683, 0.891, 10.185], [7.32, 9.002, 9.859], [7.614, 10.031, 1.559], [5.566, 9.823, 6.375]], "Ta": [[8.701, 3.028, 0.304], [4.565, 8.576, 4.852], [6.373, 9.353, 8.075], [3.1, 1.292, 3.401], [7.294, 0.031, 10.635], [4.546, 0.825, 6.248], [10.012, 7.654, 3.915], [5.567, 3.225, 10.404]], "Ti": [[1.659, 4.575, 3.486], [9.627, 2.46, 3.668], [9.421, 8.764, 7.114], [0.613, 0.506, 1.183], [2.326, 5.367, 10.662], [0.397, 5.78, 6.111], [6.515, 2.388, 2.638], [9.581, 0.974, 7.001], [5.568, 5.195, 7.82], [3.422, 4.216, 5.946], [0.687, 2.435, 9.615], [0.463, 8.204, 10.208], [3.41, 0.587, 9.703], [8.89, 4.188, 8.089], [7.935, 7.108, 9.536], [9.244, 6.393, 1.325], [5.778, 5.95, 0.893], [2.888, 7.402, 7.823], [7.143, 3.26, 5.856], [7.511, 10.08, 3.351], [0.206, 10.581, 4.502], [1.884, 7.553, 2.507], [5.409, 5.397, 4.272], [3.753, 8.307, 10.404]]}}, "run_times": ["melt and quench on the learned potential PET-MAD-S 1.6 (with VASP's single points, to correct its pressure), 6 runs (100 atoms): 5,771 to 8,855 s each on 4 vCPUs (AMD EPYC).", "r²SCAN+rVV10 relaxation in VASP, 6 runs (100 atoms): 538 to 2,302 s each on 16 vCPUs (AMD EPYC, Intel Xeon).", "r²SCAN response to a field in VASP, 4 runs (100 atoms): 1,622 to 2,335 s each on 16 vCPUs (AMD EPYC).", "r²SCAN+rVV10 force constants in VASP, 4 runs (100 atoms): 566 to 874 s each on 16 vCPUs (AMD EPYC, Intel Xeon).", "r²SCAN+rVV10 elastic constants in VASP, 6 runs (100 atoms): 1,072 to 2,740 s each on 16 vCPUs (AMD EPYC, Intel Xeon).", "HSE06 levels in VASP, 4 runs (100 atoms): 188 to 280 s each on 16 vCPUs (AMD EPYC, Intel Xeon).", "r²SCAN optical spectrum in VASP, 4 runs (100 atoms): 549 to 1,086 s each on 16 vCPUs (AMD EPYC)."]}